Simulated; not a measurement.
{"formula": "Sc2Pt3Al5", "space_group": "Cmc2_1", "property": "Bader charges", "method": {"name": "r²SCAN, with Bader's analysis of the density", "program": "our DFT code", "known_error": "In our tests on over 100 crystals, our DFT code's and VASP's mean charges of an element differed by 0.01 e in the median, and by about 0.3 e at most, in perchlorates, where our DFT code's match a calculation with all the electrons."}, "notes": ["Sites are numbered by element in the order of the structure's list, and are given only where an element's atoms differ by 0.05 e or more.", "A Bader charge is not an oxidation state: in a salt it's usually smaller, and in an alloy it also counts how the atoms share the space.", "Our own script averages the atoms' charges, and gives any maximum of the density on a bond between two like atoms of a non-metal or metalloid to those atoms.", "Electrons between the atoms, as in an electride, count as an atom's unless the density has a maximum there.", "The values leave out spin–orbit coupling."], "values": {"mean_charges_e": {"Sc": 1.6, "Pt": -3.77, "Al": 1.63}, "charges_of_unlike_sites_e": {"Sc1": 1.64, "Sc2": 1.55, "Pt1": -3.59, "Pt2": -4.16, "Pt3": -3.57, "Al1": 1.27, "Al2": 1.9, "Al3": 1.37, "Al4": 1.81, "Al5": 1.77}, "mean_basin_volumes_Å3": {"Sc": 11.2, "Pt": 34.6, "Al": 8.5}}, "structure": {"cell": {"a": 4.211, "b": 24.535, "c": 6.531}, "sites": [["Sc", "4a", 0, 0.0186, 0], ["Sc", "4a", 0, 0.3258, 0.0447], ["Pt", "4a", 0, 0.1068, 0.7495], ["Pt", "4a", 0, 0.274, 0.5634], ["Pt", "4a", 0, 0.4522, 0.7779], ["Al", "4a", 0, 0.0998, 0.3596], ["Al", "4a", 0, 0.206, 0.8533], ["Al", "4a", 0, 0.2111, 0.2653], ["Al", "4a", 0, 0.3755, 0.5079], ["Al", "4a", 0, 0.4471, 0.17]], "relaxed_in": "r²SCAN", "starting_structure": "a calculated one from the Alexandria database"}, "ground_state": {"method": "r²SCAN", "program": "our DFT code", "energy_above_hull_meV_per_atom": 29, "magnetic_order": "none"}, "run_times": {"this_property": ["Our DFT code, r²SCAN single point with Bader charges (20 atoms, 336 k-points): 78 s on 4 vCPUs (AMD EPYC 9R45)."]}}